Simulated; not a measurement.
{"formula": "SrCdCl4", "space_group": "I4_1/a", "property": "spin–orbit splittings at the band edges", "method": {"name": "r²SCAN with spin–orbit coupling", "program": "dft", "known_error": "In our tests on 11 semiconductors with no atom heavier than tellurium, r²SCAN's split-off energies were typically 5% under the measured ones (in Carrier and Wei, arXiv:cond-mat/0403409), while its gaps are usually too narrow, and its spin splittings have had only one test against measurement (Sakano et al., arXiv:1205.3005)."}, "notes": ["The bands, and so the gap, were made self-consistent with spin–orbit coupling, with no atom moved.", "The crystal has an inversion, which with time reversal keeps every level twofold, so no band's spins are split.", "The remaining notes are on the crystal's structure and ground state.", "The gap of a halide in r²SCAN+rVV10 is typically 25 to 35% too narrow, by our tests."], "values": {"r²SCAN_gap_without_the_coupling_eV": 4.63, "r²SCAN_gap_with_the_coupling_eV": 4.61, "valence_top_at": "Γ", "conduction_bottom_at": "Γ", "valence_spin_splitting_meV": 0, "valence_spin_splitting_coefficient_α_eV_Å": 0, "conduction_spin_splitting_meV": 0, "conduction_spin_splitting_coefficient_α_eV_Å": 0}, "structure": {"origin_choice": 2, "cell": {"a": 6.714, "c": 14.202}, "sites": [["Sr", "4a", 0, 0.25, 0.125], ["Cd", "4b", 0, 0.25, 0.625], ["Cl", "16f", 0.1811, 0.0123, 0.2847]], "relaxed_in": "r²SCAN+rVV10", "starting_structure": "a calculated one, made by putting other elements into a structure from the Materials Project or the Crystallography Open Database and relaxing it with the learned potential PET-OMat"}, "ground_state": {"method": "r²SCAN+rVV10", "program": "dft", "energy_above_hull_meV_per_atom": 22, "magnetic_order": "none"}, "notes_on_the_results": {"notes": ["Without the coupling, neither edge is a threefold level that lies clear of the other bands, so no split-off energy is given."]}, "run_times": {"this_property": ["r²SCAN single point, 2 runs (12 atoms): 8 s (32 k-points) and 9 s (128 k-points) on 4 vCPUs.", "r²SCAN single point with band energies, 2 runs (12 atoms, 32 k-points): 6 s (bands at 6 k-points) and 17 s (bands at 34 k-points) on 4 vCPUs.", "r²SCAN+SOC single point with band energies (12 atoms, 32 k-points, with a search for the band edges over many further k-points): 11 s on 16 vCPUs (Intel Xeon).", "Together these used 5.6 vCPU-minutes."]}}